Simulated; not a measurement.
{"formula": "SiC", "space_group": "P3m1", "property": "Pockels effect", "method": {"name": "r²SCAN perturbation theory for χ⁽²⁾, the Raman tensors, the Born charges and the vibrations at Γ, in a clamped cell at 0 K and at low optical frequency", "program": "Our DFT code for χ⁽²⁾, the Raman tensors and the refractive indices for the vibrations, the Born charges and the clamped permittivity for the crystal's structure, with our own scripts for combining those by Veithen, Gonze and Ghosez's formula", "known_error": "In our tests on ten bulk crystals with gaps over 1.5 eV in r²SCAN, a main entry was typically 16% from the measured one and 0.6 to 1.3 times it, but three or four times off against films of AlN and GaN, and other entries were rougher."}, "notes": ["r is in Voigt's notation, with x along a and z along c. Symmetry gives the entries that aren't listed, and all change sign in the inverted crystal.", "Each largest value is over all polarisations of the light and directions of the field. The field's sense, which isn't given, is the one that makes r positive, and its parts' signs follow that.", "A field E changes the refractive index n by −n³rE/2.", "The remaining notes are on the crystal's structure and ground state.", "The gap in r²SCAN is typically 20 to 30% too narrow, by our tests."], "caution": "The crystal's structure or ground state is in some doubt; see the notes after the results.", "structure": {"cell": {"a": 3.078, "c": 25.182}, "sites": [["Si", "1a", 0, 0, 0], ["Si", "1a", 0, 0, 0.2001], ["Si", "1a", 0, 0, 0.4001], ["Si", "1a", 0, 0, 0.6002], ["Si", "1b", "1/3", "2/3", 0.1001], ["Si", "1b", "1/3", "2/3", 0.5002], ["Si", "1b", "1/3", "2/3", 0.8001], ["Si", "1c", "2/3", "1/3", 0.3001], ["Si", "1c", "2/3", "1/3", 0.7], ["Si", "1c", "2/3", "1/3", 0.9001], ["C", "1a", 0, 0, 0.075], ["C", "1a", 0, 0, 0.275], ["C", "1a", 0, 0, 0.4751], ["C", "1a", 0, 0, 0.6752], ["C", "1b", "1/3", "2/3", 0.1753], ["C", "1b", "1/3", "2/3", 0.5754], ["C", "1b", "1/3", "2/3", 0.8753], ["C", "1c", "2/3", "1/3", 0.3753], ["C", "1c", "2/3", "1/3", 0.775], ["C", "1c", "2/3", "1/3", 0.9751]], "relaxed_in": "r²SCAN", "starting_structure": "a measured one from the Crystallography Open Database"}, "values": {"largest_r_pm_per_V": 0.3, "largest_n3r_pm_per_V": 5.17, "largest_n3r_over_the_permittivity_along_the_field_pm_per_V": 0.53, "of_the_largest_r": {"light_polarised": "at θ = 56° from z, at any φ", "field": "at θ = 64° from z and at the light's φ", "electrons_part_pm_per_V": 0.49, "ions_part_pm_per_V": -0.19, "clamped_permittivity_along_the_field": 9.87, "vibrations_that_give_most": [{"frequency_cm-1": 800, "part_pm_per_V": -0.2, "kinetic_energy": "70% on C and 30% on Si"}]}, "r_pm_per_V": {"r51": 0.29, "r13": 0.29, "r33": -0.2, "r22": 0.0}, "electrons_parts_pm_per_V": {"r51": 0.53, "r13": 0.55, "r33": -0.89, "r22": 0.0}, "ions_parts_pm_per_V": {"r51": -0.24, "r13": -0.27, "r33": 0.68, "r22": 0.0}, "refractive_indices_for_light_polarised": {"across c": 2.562, "along c": 2.605}}, "measured": ["Measured on SiC (6-layer polytype, P63mc): refractive index 2.65 (at 589.3 nm, in the basal plane).", "Measured on SiC (6H, P63mc): refractive index 2.68 (at 620 nm, along c, 293 K).", "Measured on SiC (6H, P63mc): refractive index 2.648 (at 589.5 nm, in the basal plane, 300 K).", "Measured on SiC (phase not stated): refractive index 2.693 (at 589 nm, along c).", "Measured on SiC (moissanite, P63mc): refractive index 2.616 (single crystal, at 755 nm, in the basal plane).", "Measured on SiC (6-layer polytype, P63mc): refractive index 2.5852 (along c, 300 K, Cauchy fit)."], "ground_state": {"method": "r²SCAN", "program": "our DFT code", "energy_above_hull_meV_per_atom": 0, "magnetic_order": "none"}, "notes_on_the_results": {"notes": ["The electrons' response keeps r²SCAN's own gap, which is about 2.7 eV on its k-mesh, though a mesh can miss the band edges. The cell is clamped, as above its acoustic resonances, so the part that a piezoelectric strain adds is left out.", "The product n³r is largest for about the same light and field as r.", "The ratio of n³r to the clamped permittivity along the field is largest for about the same light and field as n³r.", "The structure was relaxed with older ones. The vibrations and the Born charges have the older ones too.", "The remaining notes are on the crystal's structure and ground state.", "Another structure of this formula is level with the crystal within the error of its estimate. The estimate rests on a stored DFT result in VASP's r²SCAN, shifted by a fit to the scale of our DFT code's r²SCAN. Only the shift depends on a structure that a learned potential relaxed."]}, "run_times": {"this_property": ["Our DFT code, r²SCAN DFPT Γ-point phonons, permittivity and Born charges with their ground state (20 atoms, 64 k-points, further k-points of its own for the field's response): 5 s on one H100 GPU.", "Our DFT code, r²SCAN DFPT Raman tensors and χ⁽²⁾ with their ground state (20 atoms, 25 k-points, further k-points of its own for the field's response): 1.8 min on 16 vCPUs (Intel Xeon).", "Together these used 28 vCPU-minutes and 5 s of an H100."]}}